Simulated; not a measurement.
{"formula": "BaAl2Si2O8", "space_group": "P-3m1", "property": "lattice thermal conductivity", "of": {"temperature_K": 300}, "method": {"name": "harmonic phonons by finite displacements in r²SCAN", "program": "Our DFT code for the forces and phonopy 4.13 for the interpolation, with our own scripts for the force constants and sums", "known_error": "In our tests of r²SCAN, 11 of 136 crystals with a measured structure had an imaginary mode, and in 7 crystals whose lowest mode was at 20i to 73i cm⁻¹, VASP's lay within 9 cm⁻¹ of it."}, "notes": ["The remaining notes are on the crystal's structure and ground state.", "The gap in r²SCAN is typically 20 to 30% too narrow, by our tests."], "caution": "Some of these results are doubtful; see the notes after them.", "values": {"conductivity_W_per_m_K": null}, "structure": {"cell": {"a": 5.373, "c": 7.719}, "sites": [["Ba", "1a", 0, 0, 0], ["Al", "2d", "1/3", "2/3", 0.2926], ["Si", "2d", "1/3", "2/3", 0.7196], ["O", "2d", "1/3", "2/3", 0.5136], ["O", "6i", 0.4951, 0.5049, 0.7992]], "relaxed_in": "r²SCAN", "starting_structure": "a calculated one from the Materials Project"}, "ground_state": {"method": "r²SCAN", "program": "our DFT code", "energy_above_hull_meV_per_atom": 19, "magnetic_order": "none"}, "notes_on_the_results": {"notes": ["No conductivity was calculated, since the Boltzmann equation needs every phonon to be real.", "There are imaginary modes at 4 of the 4 wavevectors that were calculated. The lowest calculated mode is 132i cm⁻¹ at A. It has 100% of its kinetic energy on O, and moves the atoms mostly perpendicular to c. O moves furthest. So the crystal would distort at 0 K, unless zero-point motion prevents it. Heat can make such a structure stable, which harmonic phonons can't show.", "The remaining notes are on the crystal's structure and ground state.", "The crystal lies 19 meV per atom above another structure of this formula, a measured one (COD 9010021) in space group P2_1/c."]}, "run_times": {"this_property": ["Our DFT code, r²SCAN single point, 13 runs (13 atoms, 72 k-points): 12 to 29 s each on 4 vCPUs (Intel Xeon), summing to 5.0 min.", "Our DFT code, r²SCAN single point, 32 runs (26 atoms, 36 k-points): 8 to 17 s each on 16 vCPUs, summing to 6.0 min.", "Our DFT code, r²SCAN DFPT permittivity and Born charges with their ground state (13 atoms, 75 k-points, further k-points of its own for the field's response): 27 s on 16 vCPUs (Intel Xeon).", "phonopy, phonon spectrum and thermal properties from given force constants (13 atoms): 4 s on 4 vCPUs (AMD EPYC).", "phonopy, phonon density of states from given force constants (13 atoms): 2 s on 4 vCPUs (AMD EPYC).", "Together these used 2.1 vCPU-hours."]}}